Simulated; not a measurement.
{"formula": "Zr6Ir7Al16", "space_group": "Fm-3m", "property": "a calculation that gave no result", "of": {"calculation": "a search for hops in a learned potential", "settings": {"ion": "Al", "by": "interstitial"}}, "method": {"name": "a search for hops in a learned potential, for the crystal as relaxed in r²SCAN", "program": "UPET 0.3.1, and the DFT code"}, "caution": "The crystal's structure or ground state is in some doubt; see the notes after the results.", "structure": {"cell": {"a": 12.288}, "sites": [["Zr", "24e", 0.3107, 0, 0], ["Ir", "4a", 0, 0, 0], ["Ir", "24d", 0, 0.25, 0.25], ["Al", "32f", 0.1198, 0.1198, 0.1198], ["Al", "32f", 0.3364, 0.3364, 0.3364]], "relaxed_in": "r²SCAN", "starting_structure": "a calculated one from the Materials Project"}, "ground_state": {"method": "r²SCAN", "program": "dft", "energy_above_hull_meV_per_atom": 0, "magnetic_order": "antiferromagnetic", "kind_of_order_is_decided_in_this_method": false}, "notes_on_the_results": {"notes": ["No barrier is given for interstitial Al, since the search in the learned potential failed to reach the saddle of a hop that may decide the barrier. So DFT had no sound path to calculate. The search ran in the learned potential PET-OMat, in a supercell of 116 atoms that repeats every 12.3 Å, with the crystal's lattice held. The interstitial and its saddles were then relaxed again in a cell of 232 atoms (17.4 Å), whose energies are given. The interstitial can rest in several forms. Form A is at (0.00, 0.00, 0.50), with 6 Zr at 2.64 Å and 8 Al at 3.42 Å. Form B, which is 3.23 eV higher, is at (0.00, 0.00, 0.22), with 4 Al at 2.60 Å, 1 Zr at 2.62 Å and 5 Ir at 2.66 to 3.04 Å (1 atom of Zr has moved 1.5 Å). Form C, which is 3.98 eV higher, is a pair of Al atoms 2.32 Å apart that share one Al1 site. Form D, which is 5.02 eV higher, is at (0.25, 0.25, 0.25), with 7 Al at 2.35 to 2.74 Å, 1 more Al at 2.81 Å and 6 Ir at 2.94 to 3.06 Å. Energies are counted from the interstitial's lowest form. The interstitial's lowest hops are one from form B to form C, in which 2 atoms move together, by 1.40 and 1.23 Å, with its saddle at 3.98 eV; one from form C to form C, in which 4 atoms move, but not in step, by 3.40, 2.20, 1.23 and 1.18 Å, at 4.04 eV; one from form C to form C, in which 3 atoms move together, by 1.18, 1.18 and 1.08 Å, at 4.05 eV; one from form C to form C, in which 3 atoms move together, by 1.83, 1.18 and 1.18 Å, at 4.21 eV; one from form A to form D, in which 2 atoms move together, by 3.48 and 1.76 Å, at 5.03 eV. Of 48 candidate hops, 17 were followed to a saddle, and 11 of those proved to be several hops in a row. The search dropped 23 of the 48 beforehand, for lying over about 5 eV halfway or for sliding to another resting place. As the potential relaxes them, without DFT, the hops that it followed to a saddle cross the crystal in all three directions at 5.03 eV, which is at best an upper limit. That figure doesn't count as a value. Halfway along, and roughly relaxed by the potential in the smaller cell, one hop whose saddle wasn't reached lies at 0.10 eV (though its saddle is probably over 4.02). The search broke down there, so that is no result. Its band had its highest image at 6.22 eV when given up, which is no result either. Every barrier, place, length and energy here, but the perfect crystal's, comes from structures that the learned potential relaxed and DFT didn't. Fixed settings of the search for hops, unless a run says otherwise: BFGS relaxes the defect's forms to 0.015 eV/Å or for 150 steps, whichever comes first. Each hop is first relaxed halfway along, in up to 5 of the roomiest ways past the atoms in between. Only hops that may bear on a barrier, and a few more, get a band, by one of those ways. Another way gets one only if its middle lies below that band's top, so a lower way can be missed. A band starts with 5 to 9 images between its ends, and has springs of 1 eV/Å² and the improved tangent. FIRE moves it to 0.3 eV/Å or for 25 steps, and then, with its top image climbing and looser limits for the others, to 0.04 eV/Å or for 80 steps. A band that passes a resting place is split there. A top image that hasn't settled is then moved on its own, by BFGS. A hop is given up if its ends relax to other places, if over 0.12 eV/Å is left on its top image, or if an atom jumps over 2.2 Å between images. In a larger cell BFGS relaxes each form and saddle to 0.01 eV/Å or for 110 steps, with a saddle kept from moving along its unstable mode, or along its band if none is found. It counts as lost there if its fastest atom's distance to one of its 4 nearest neighbours changes by over 0.3 Å. Any band still running 120 minutes into the search is stopped, and so is any relaxation at 180 minutes. Fixed settings of the denser bands in PET-OMat: up to 12 hops that still have no saddle, and may decide the easiest path or the barrier that was asked for, get such bands from two starts, and keep the lower. Those have 7 to 35 images between their ends, whatever number the run has set, and springs of 5 eV/Å². FIRE moves them whole for up to 250 steps, and only then do their top images climb, by BFGS. They are given up 220 minutes into the search, and in this potential the search's other two limits on time are 180 minutes longer than usual. Within one search, any second potential only recalculates the energies, with no atom moved, and its figures aren't given here.", "The remaining notes are on the crystal's structure and ground state.", "The magnetic order is undecided, since the lowest states are too close to rank with confidence. DFT often gives a metal weak moments that the real one lacks, so this one's may not be real."]}, "run_times": {"this_calculation": ["The learned potential PET-OMat, relaxations and nudged elastic bands for an interstitial's hops, then single points of the smaller cell in MACE-MPA-0 (117 atoms, at least 17 paths, minima and saddles relaxed again with 233 atoms): 4.8 h on 16 vCPUs (AMD EPYC)."]}}